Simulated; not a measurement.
{"formula": "MnB4", "space_group": "Pnnm", "property": "magnetic moments under pressure", "method": {"name": "r²SCAN, from cells of slightly less and more volume with the shape and atoms relaxed, at 0 K", "program": "dft", "known_error": "In our tests of r²SCAN on three strongly magnetic metals, the net moment's fall with pressure was within 12% of the measured one in two of them, but three times too small in YFe₂, and in 29 crystals whose d ln m/d ln V was 1 or more, another meta-GGA found no magnetic order in half, and typically differed by a factor of two in the rest."}, "notes": ["The remaining notes are on the crystal's structure and ground state.", "r²SCAN can give a metal moments that are too large, or that the real one lacks, and can choose the wrong order."], "values": {"log_moment_slope_with_log_volume": 1.8, "hydrostatic_bulk_modulus_GPa": 273}, "measured": ["Measured on MnB4 (monoclinic, Peierls-distorted, P21/c): bulk modulus 254 GPa (synchrotron powder X-ray diffraction in diamond anvil cell)."], "structure": {"cell": {"a": 4.594, "b": 5.336, "c": 2.938}, "sites": [["Mn", "2a", 0, 0, 0], ["B", "4g", 0.1666, 0.3691, 0], ["B", "4g", 0.2345, 0.6835, 0]], "relaxed_in": "r²SCAN", "starting_structure": "a calculated one from the Materials Project"}, "ground_state": {"method": "r²SCAN", "program": "dft", "energy_above_hull_meV_per_atom": 0, "magnetic_order": "antiferromagnetic"}, "notes_on_the_results": {"notes": ["With 2% less and more volume (steps of 0.02 in ln V), and the shape and atoms relaxed, in the same magnetic order, the pressure changes by +5.68 and −5.23 GPa, which is a bulk modulus of 273 GPa. Each 1% of volume changes a by 0.38%, b by 0.22% and c by 0.39%.", "The integral of the spin density's size, which is 0.18 μB per atom, changes by −3.42% when squeezed and by +3.80% when stretched, so d ln m/d ln V is 1.80.", "The remaining notes are on the crystal's structure and ground state.", "The crystal's relaxation began in space group P2_1/c with 20 atoms in the primitive cell, and ended within 0.03 Å of the higher symmetry of space group Pnnm."]}, "run_times": {"this_property": ["r²SCAN relaxation in a fixed cell, 6 runs (20 atoms, 600 k-points, spin-polarised): from 45 s (2 steps) to 4.0 min (5 steps) on 16 vCPUs (AMD EPYC), summing to 12 min."]}}